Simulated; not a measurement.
{"formula": "Bi2SnO5", "space_group": "Pnma", "property": "elastic stiffness", "method": {"name": "r²SCAN, from the stresses under small strains with the atoms relaxed, at 0 K", "program": "dft", "known_error": "In our tests of r²SCAN on semiconductors and insulators without moments, the bulk modulus was typically 6% from the measured one (167 crystals), and the shear modulus 4%, mostly too high (57)."}, "notes": ["The values leave out spin–orbit coupling.", "The remaining notes are on the crystal's structure and ground state.", "The gap in r²SCAN is typically 20 to 30% too narrow, by our tests.", "With spin–orbit coupling a gap in r²SCAN is usually too narrow, so it needn't be nearer the real one than the gap without."], "caution": "Some of these results are doubtful; see the notes after them.", "structure": {"cell": {"a": 8.05, "b": 3.823, "c": 15.898}, "sites": [["Bi", "4c", 0.1333, 0.25, 0.079], ["Bi", "4c", 0.1758, 0.25, 0.7461], ["Sn", "4c", 0.0968, 0.25, 0.4261], ["O", "4c", 0.226, 0.25, 0.3159], ["O", "4c", 0.308, 0.25, 0.4972], ["O", "4c", 0.3749, 0.25, 0.1429], ["O", "4c", 0.3989, 0.25, 0.6717], ["O", "4c", 0.4351, 0.25, 0.9577]], "relaxed_in": "r²SCAN", "starting_structure": "a calculated one from the Alexandria database"}, "values": {"bulk_modulus_GPa": null, "shear_modulus_GPa": null, "young_modulus_GPa": null, "poisson_ratio": null, "elastically_stable": null, "elastic_constants_GPa": null, "density_g_per_cm3": 8.37}, "ground_state": {"method": "r²SCAN", "program": "dft", "energy_above_hull_meV_per_atom": 87, "magnetic_order": "none"}, "notes_on_the_results": {"notes": ["A strain of about 1% moves atoms by up to 0.30 Å, and that cell ends about 7 meV per atom below the relaxed crystal. So the crystal is unstable, or only a small barrier keeps it from a lower structure, and there are no reliable elastic constants. Atoms of the site O4, counting that element's sites in the structure's order, move furthest, one of them roughly along b, under the strain ε₃ = +1%, ε₆ = −1.5% (x along a and y in the plane of a and b).", "A linear fit to the stresses all the same gives, in GPa, C₁₁ = 54.8, C₁₂ = 39.6, C₁₃ = 57.1, C₂₂ = 238, C₂₃ = 85.7, C₃₃ = 145, C₄₄ = 36.7, C₅₅ = 32.0, C₆₆ = −130 (atoms relaxed under strains of about 1%, x along a and y in the plane of a and b). By those the crystal would be mechanically unstable, but such a fit can't show that it is. These numbers may be far off, and don't count as results.", "That fit includes the lower structure's stress, so its numbers aren't this crystal's.", "The remaining notes are on the crystal's structure and ground state.", "The ground state's band edges weren't searched for again with spin–orbit coupling, so its gap with that may be too wide."]}, "run_times": {"this_property": ["r²SCAN relaxation in a fixed cell for the elastic constants, 6 runs (32 atoms, 42 k-points): from 46 s (8 steps) to 77 s (10 steps) on 16 vCPUs (AMD EPYC), summing to 6.0 min."]}}